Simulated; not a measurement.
{"formula": "Li2CdSiO4", "space_group": "Pnma", "property": "relaxed structure and formation energy", "method": {"name": "r²SCAN", "program": "dft", "known_error": "On oxides and halides in our tests, it missed measured formation enthalpies by 0.07 eV per atom and volumes by 1% on average. Its competing phases and elements may have used any of our builds. Put on one zero, their energies agreed within 0.13 meV per atom in nine of ten, but about one magnetic run in fifty ended in another state."}, "notes": ["A learned potential took the relaxation's first steps, and DFT finished it. No distortion of lower symmetry was looked for, except any that an order of spins or orbitals brings, so the crystal may be unstable against one.", "The hull is built from a list of measured and predicted phases of these elements, in the same method. Most of those were relaxed by a learned potential and then loosely by DFT, which in a few left the potential's cell as it was.", "A label such as O1 counts that element's sites, in the structure's order.", "The formation energy is relative to bcc Li, hcp Cd, diamond Si and O₂ molecules.", "Our list of phases has no other structure of this formula, so none was compared.", "The gap in r²SCAN is typically 20 to 30% too narrow, by our tests."], "structure": {"cell": {"a": 10.64, "b": 6.498, "c": 5.102}, "sites": [["Li", "8d", 0.0881, 0.0001, 0.1718], ["Cd", "4c", 0.1607, 0.25, 0.6719], ["Si", "4c", 0.3423, 0.25, 0.1659], ["O", "4c", 0.1913, 0.25, 0.2403], ["O", "4c", 0.3553, 0.25, 0.8462], ["O", "8d", 0.0895, 0.5472, 0.7909]], "relaxed_in": "r²SCAN", "before_relaxation": {"source": "a calculated one from the Materials Project", "space_group": "Pnma", "cell": {"a": 10.621, "b": 6.508, "c": 5.098}, "sites": [["Li", "8d", 0.0881, 0.0012, 0.1706], ["Cd", "4c", 0.1607, 0.25, 0.6717], ["Si", "4c", 0.3429, 0.25, 0.1655], ["O", "4c", 0.1913, 0.25, 0.2382], ["O", "4c", 0.3568, 0.25, 0.8455], ["O", "8d", 0.0891, 0.5476, 0.7919]]}}, "values": {"formation_energy_eV_per_atom": -2.391, "energy_above_hull_meV_per_atom": 0, "cohesive_energy_eV_per_atom": 4.92, "band_gap_eV": 3.51, "gap_is_direct": false, "least_direct_gap_eV": 3.61, "density_g_per_cm3": 4.11, "volume_Å3_per_atom": 11.02, "magnetic_order": "none", "dimensions_of_bonding": 3, "is_polar": false, "nearest_neighbours_Å": {"Si–O": 1.63, "Li–O": 1.92, "Cd–O": 2.16}, "neighbours": {"Li": "4 O at 1.92 to 1.99 Å [LiO₄ tetrahedron, angles 97 to 115°]", "Cd": "4 O (2 at 2.16, 1 at 2.23 and 1 at 2.25 Å) [CdO₄ tetrahedron, angles 102 to 127°; 1 more O at 2.92 Å]", "Si": "4 O (2 at 1.63, 1 at 1.64 and 1 at 1.65 Å) [SiO₄ tetrahedron]", "O1": "1 Si at 1.65 Å, 2 Li at 1.99 Å and 1 Cd at 2.23 Å", "O2": "1 Si at 1.64 Å, 2 Li at 1.95 Å and 1 Cd at 2.25 Å", "O3": "1 Si at 1.63 Å, 2 Li at 1.92 and 1.97 Å and 1 Cd at 2.16 Å"}, "shortest_distances_of_other_pairs_Å": {"Li–Li": 2.57, "Li–Si": 3.09, "Li–Cd": 3.12, "Cd–Si": 3.18}, "lowest_mixture_of_other_formulas": [{"formula": "Li2SiO3", "space_group": "Cmc2_1", "share_of_atoms": 0.75, "formation_energy_eV_per_atom": -2.734, "structure_is_from": "the Materials Project"}, {"formula": "CdO", "space_group": "Fm-3m", "share_of_atoms": 0.25, "formation_energy_eV_per_atom": -1.257, "structure_is_from": "the Materials Project"}], "energy_above_that_mixture_meV_per_atom": -26}, "measured": ["Measured: volume 11.11 Å³/atom (diffraction)."], "notes_on_the_results": {"notes": ["Through its 4 O, Li shares an edge with 1 Li, and corners with 2 Li (Li–O–Li 109 to 113°), 4 Cd and 4 Si. Through its 4 O, Cd shares corners with 8 Li and 4 Si. Through its 4 O, Si shares corners with 8 Li and 4 Cd.", "The relaxed crystal is itself among the listed phases, one from the Materials Project, and the Materials Project or the COD lists a sample in its space group.", "No moments survive from a start with parallel spins.", "The band gap is indirect, from a point near k = (0.05, 0.43, 0.42) to Γ. The least direct gap lies at Γ. Here k is in the reciprocal axes of the conventional cell."]}, "run_times": {"relaxation_and_ground_state": ["The learned potential PET-MAD, first guess at the structure, which DFT may not use (32 atoms): 13 s on 4 vCPUs (AMD EPYC).", "r²SCAN single point (32 atoms, 36 k-points, spin-polarised): 25 s on 4 vCPUs (AMD EPYC).", "r²SCAN single point (32 atoms, 108 k-points): 12 s on 16 vCPUs (AMD EPYC).", "r²SCAN relaxation (32 atoms, 36 k-points, 5 steps): 8 s on 16 vCPUs (AMD EPYC).", "r²SCAN single point with band energies, 3 runs (32 atoms, 36 k-points): from 8 s (bands at 15 k-points) to 12 s (bands at 55 k-points) on 16 vCPUs (AMD EPYC), summing to 29 s.", "Together these used 16 vCPU-minutes."]}}